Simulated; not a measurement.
{"formula": "YMnO3", "space_group": "P6_3cm", "property": "lattice thermal conductivity", "of": {"temperature_K": 600}, "method": {"name": "the phonons' Boltzmann equation with three-phonon, four-phonon and isotope scattering but none by spins, and wave-like tunnelling between branches, on forces from r²SCAN+U", "program": "The DFT code, phono3py 4.13 and FourPhonon 1.3, with our own scripts for the force constants", "known_error": "In our test of r²SCAN near 300 K on 7 crystals with such strongly damped phonons, it was typically a factor of 1.4 from the measured value, and mostly too low. None of those was a metal or a magnet, or held hydrogen."}, "notes": ["The conductivity is a mean over directions, for the perfect lattice as it is at 0 K, whether or not that survives to this temperature.", "The force constants were fitted to the forces in 48 randomly displaced supercells, with Born charges found by perturbation theory with PBEsol+U, on the crystal as relaxed in that, with a U of 3.9 eV on Mn.", "The strongest bonds set the cubic forces' share, which says little of a loosely held atom.", "The carriers' medians are weighted by the heat that each mode carries, and that of the free path needn't be the product of the other two. These medians follow whichever modes still carry the heat, so more scattering can raise them.", "Branches are counted from the lowest at each wavevector.", "The phonons' mesh has 147 wavevectors, and a listed mode's share of the heat is that of all its equivalent wavevectors together. The modes nearest Γ also stand for the longer waves that the mesh misses, so their shares, and those of the lowest frequencies, depend on the mesh.", "Tunnelling between branches is in the conductivity, and is left out of the shares of the heat and of the medians.", "An element's sites are numbered in the order in which the structure lists them.", "The heat capacity and the diffusivity too are the vibrations' alone.", "Wavevectors q are in the reciprocal axes of the conventional cell.", "The remaining notes are on the crystal's structure and ground state.", "In our tests on oxides, the gap in r²SCAN with a U missed measured ones by 0.5 eV on average, and was about as often too wide as too narrow.", "r²SCAN+U can choose the wrong magnetic order, or give one to a crystal that really has none."], "caution": "Some of these results are doubtful; see the notes after them.", "values": {"conductivity_W_per_m_K": 5.1, "conductivity_by_axis_W_per_m_K": {"a": 4.4, "b": 4.4, "c": 6.5}, "isotopically_pure_conductivity_W_per_m_K": 5.1, "conductivity_in_100_nm_grains_W_per_m_K": 3.7, "conductivity_by_axis_within_one_100_nm_grain_W_per_m_K": {"a": 3.2, "b": 3.2, "c": 4.6}, "frequency_below_which_heat_is_carried_in_100_nm_grains_cm-1": {"50%": 75, "90%": 216}, "percent_of_heat_by_the_lowest_three_branches_in_100_nm_grains": 60, "lattice_thermal_diffusivity_mm2_per_s": 1.6, "isochoric_heat_capacity_MJ_per_m3_K": 3.11, "heat_carriers": {"median_free_path_nm": 36, "median_speed_km_per_s": 3.9, "median_lifetime_ps": 9.9, "percent_of_heat_capacity_that_carries_half_the_heat": 0.39}, "frequency_below_which_heat_is_carried_cm-1": {"50%": 66, "90%": 178}, "percent_of_heat_by_frequency_cm-1": {"0 to 50": 29, "50 to 100": 50, "100 to 150": 9, "150 to 200": 4, "200 to 250": 2, "250 to 300": 0, "300 to 350": 1, "over 350": 5}, "percent_of_heat_by_branch": {"1": 24, "2": 30, "3": 16, "4": 4, "5": 10, "6": 0, "7 to 90": 15}, "modes_that_carry_the_most_heat": [{"branch": 2, "at": "q = (1/7, 0, 0)", "equivalent_wavevectors": 6, "frequency_cm-1": 39, "speed_km_per_s": 4.2, "lifetime_ps": 31, "percent_of_heat": 10.0}, {"branch": 3, "at": "q = (1/7, 0, 0)", "equivalent_wavevectors": 6, "frequency_cm-1": 59, "speed_km_per_s": 6.5, "lifetime_ps": 11, "percent_of_heat": 8.2}, {"branch": 2, "at": "q = (1/7, 0, 1/3)", "equivalent_wavevectors": 12, "frequency_cm-1": 52, "speed_km_per_s": 4.0, "lifetime_ps": 14, "percent_of_heat": 7.8}, {"branch": 5, "at": "q = (1/7, 0, 1/3)", "equivalent_wavevectors": 12, "frequency_cm-1": 99, "speed_km_per_s": 7.1, "lifetime_ps": 3.8, "percent_of_heat": 6.8}, {"branch": 1, "at": "q = (1/7, 0, 0)", "equivalent_wavevectors": 6, "frequency_cm-1": 30, "speed_km_per_s": 3.4, "lifetime_ps": 30, "percent_of_heat": 6.2}, {"branch": 3, "at": "q = (0, 0, 1/3)", "equivalent_wavevectors": 2, "frequency_cm-1": 75, "speed_km_per_s": 7.5, "lifetime_ps": 11, "percent_of_heat": 5.1}, {"branch": 1, "at": "q = (1/7, 0, 1/3)", "equivalent_wavevectors": 12, "frequency_cm-1": 49, "speed_km_per_s": 3.6, "lifetime_ps": 11, "percent_of_heat": 4.8}, {"branch": 1, "at": "q = (0, 0, 1/3)", "equivalent_wavevectors": 2, "frequency_cm-1": 43, "speed_km_per_s": 4.3, "lifetime_ps": 27, "percent_of_heat": 4.0}], "heat_capacity_weighted_anharmonic_linewidth_percent_of_frequency": 5.3, "cubic_forces_at_classical_thermal_displacements_percent_of_harmonic": 21, "four_phonon_percent_of_heat_carrying_phonons_scattering": 8, "tunnelling_percent_of_conductivity": 17}, "structure": {"cell": {"a": 6.138, "c": 11.446}, "sites": [["Y", "2a", 0, 0, 0], ["Y", "4b", "1/3", "2/3", 0.044], ["Mn", "6c", 0.3338, 0, 0.2753], ["O", "2a", 0, 0, 0.2986], ["O", "4b", "1/3", "2/3", 0.2561], ["O", "6c", 0.3066, 0, 0.1122], ["O", "6c", 0.3596, 0, 0.4383]], "relaxed_in": "r²SCAN+U (U = 1.7 eV on Mn)", "starting_structure": "a measured one from the Crystallography Open Database"}, "ground_state": {"method": "r²SCAN+U", "program": "dft", "energy_above_hull_meV_per_atom": 0, "magnetic_order": "ferrimagnetic", "kind_of_order_is_decided_in_this_method": false}, "notes_on_the_results": {"notes": ["The forces are those of the ferrimagnetic state that was calculated, at 0 K. Its spins or orbitals then have less symmetry than the crystal, so the fit averages the force constants over their domains, and misses the harmonic forces by 1.2%. Heat that the spins carry is left out, and so is their scattering of phonons. That scattering would lower the lattice's part, above all where the spins are disordered. In our test at 300 K, MnF₂, MnO and MnTe, and NiO and Fe₂O₃ with a U, came out at 0.7 to 1.4 times their measured conductivities, but Cr₂O₃ at 3.4 times.", "The conductivity would be 9% higher without four-phonon scattering, and unchanged in the relaxation-time approximation.", "Our own correction for the longest sound waves, which phono3py's mesh samples poorly, gives 19% of the conductivity.", "The grains' walls are taken to scatter every phonon. The conductivity in grains includes 0.88 W/(m K) of tunnelling, which was calculated again with the walls' scattering added to the modes' widths. The values by axis within one grain include tunnelling.", "Tunnelling isn't calculated again for the mean values without four-phonon scattering and with one isotope of each element, but is held at 0.88 W/(m K).", "By the fitted force constants, the lowest optical mode at Γ is 95 cm⁻¹, with 76% of its kinetic energy on Y (76% on Y2) and 17% on Mn; and the lowest mode of the waves that double the cell, at A, is 63 cm⁻¹, moving the atoms mostly perpendicular to c, with 53% of its kinetic energy on Y (36% on Y2 and 18% on Y1), 24% on Mn and 23% on O. A mode can be low because its atoms are heavy, so these shares needn't show which atom is held most loosely.", "At 600 K its phonons are strongly damped. Heat then also shifts their frequencies, which is left out, and can change the value by a third or more.", "A separate calculation of its harmonic spectrum, by frozen waves, found no imaginary mode at its own wavevectors.", "The remaining notes are on the crystal's structure and ground state.", "The magnetic order is undecided, since the lowest states are too close to rank with confidence.", "The gap depends on the order: in r²SCAN+U and on the same k-points, another state, with opposed spins and no net moment, has a gap that is 0.06 eV wider."]}, "run_times": {"this_property": ["Drawing of randomly displaced supercells: 3 s on 4 vCPUs (AMD EPYC).", "r²SCAN+U single point, 52 runs (spin-polarised): from 38 s (90 atoms, 6 k-points) to 2.4 min (150 atoms, 8 k-points) on 16 vCPUs, summing to 78 min.", "PBEsol+U single point, 2 runs (30 atoms, 32 k-points, spin-polarised): 31 to 34 s each on 4 vCPUs (AMD EPYC).", "PBEsol+U single point (30 atoms, 108 k-points, spin-polarised): 26 s on 16 vCPUs (AMD EPYC).", "PBEsol+U search for the lowest filling of the orbitals (30 atoms, 12 k-points, spin-polarised, light settings): 24 s on 4 vCPUs (AMD EPYC).", "PBEsol+U relaxation (30 atoms, 32 k-points, spin-polarised, 6 steps): 28 s on 16 vCPUs (AMD EPYC).", "PBEsol+U single point with band energies, 2 runs (30 atoms, 108 k-points, spin-polarised): 26 s (bands at 5 k-points) and 40 s (bands at 50 k-points) on 16 vCPUs (AMD EPYC).", "PBEsol+U DFPT permittivity and Born charges with their ground state (30 atoms, 75 k-points, further k-points of its own for the field's response, spin-polarised): 2.9 min on 16 vCPUs (AMD EPYC).", "phono3py and FourPhonon, phonon Boltzmann transport with three-phonon scattering and randomly sampled four-phonon processes, after a fit of force constants to given forces (30 atoms, 147 three-phonon q-points): 4.2 min on 16 vCPUs (Intel Xeon).", "Together these used 23 vCPU-hours."]}}